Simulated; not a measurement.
{"formula": "RbLiCmO3", "space_group": "Cmcm", "property": "magnetic ground state among collinear orders", "method": {"name": "r²SCAN", "program": "dft", "known_error": "On compounds of Ce, Yb and the actinides in our tests, it told rightly whether a magnet has a net moment or is an antiferromagnet in 29 of 41, and gave moments to 30 of 43 that have no magnetic order."}, "notes": ["The moments are spins alone, and a site's is that within a sphere whose radius is about 0.4 of its atom's shortest bond.", "A label such as O1 counts that element's sites, in the structure's order.", "The values with spin–orbit coupling rest on a further run, with no atom moved and the spins started along c. All the others leave it out.", "The polarisation is averaged over about 0.1 eV.", "Nearly all the compounds of Cm from which the hull is built are copies of like elements' compounds, so a missing competing phase is likelier than usual.", "A partly filled 5f shell has several states in r²SCAN, and a calculation can end in one that is up to 0.1 eV per atom above the lowest, with another gap and another ranking of the magnetic orders.", "The moments on curium are the spins alone, without the orbital moment, which opposes the spin and is usually as large or larger. The real moments on curium, and their order, may be quite different, or they may vanish.", "r²SCAN can choose the wrong magnetic order in a metal."], "caution": "Some of these results are doubtful; see the notes after them.", "values": {"magnetic_order": "ferromagnetic", "kind_of_order_is_decided_in_this_method": false, "net_moment_μB_per_formula_unit": 6.0, "magnetisation_T": 0.73, "site_moments_μB": {"Cm": 5.66, "O1": -0.05, "O2": -0.13}, "spin_polarisation_at_fermi_level_percent": 100, "whole_band_gap_of_the_insulating_spin_eV": 4.11, "with_spin_orbit": {"sizes_of_spin_moments_μB": {"Cm": 5.41}, "net_spin_moment_μB_per_formula_unit": 5.82}, "without_it_on_the_same_k_points": {"sizes_of_spin_moments_μB": {"Cm": 5.65}, "net_spin_moment_μB_per_formula_unit": 6.0}, "list_of_orders": [{"order": "parallel spins", "energy_meV_per_magnetic_atom": 0}, {"order": "spins opposed in none of the Cm–Cm pairs at 3.52 Å, none at 4.47 Å and all at 6.36 Å", "energy_meV_per_magnetic_atom": 1.6}, {"order": "spins opposed in half of the Cm–Cm pairs at 3.52 Å, none at 4.47 Å and 1/4 at 6.36 Å", "energy_meV_per_magnetic_atom": 27}, {"order": "spins opposed in all of the Cm–Cm pairs at 3.52 Å, none at 4.47 Å and half at 6.36 Å", "energy_meV_per_magnetic_atom": 36}, {"order": "spins opposed in none of the Cm–Cm pairs at 3.52 Å, all at 4.47 Å and none at 6.36 Å", "energy_meV_per_magnetic_atom": 56}]}, "structure": {"cell": {"a": 3.526, "b": 12.184, "c": 8.982}, "sites": [["Rb", "4c", 0, 0.2666, 0.25], ["Li", "4c", 0, 0.5422, 0.25], ["Cm", "4a", 0, 0, 0], ["O", "4c", 0, 0.9665, 0.25], ["O", "8f", 0, 0.393, 0.5559]], "relaxed_in": "r²SCAN", "starting_structure": "a guess, made by putting other elements into another crystal's structure, with its cell estimated from like compounds, by learned potentials and a fit to DFT's volumes"}, "ground_state": {"method": "r²SCAN", "program": "dft", "energy_above_hull_meV_per_atom": 0}, "notes_on_the_results": {"notes": ["By their coarse meshes of k-points, the list's energies can be several meV off.", "The magnetic order is undecided, since an order that lay near or below parallel spins in rougher runs has no final run on this structure. The values are for the lowest that has one. The pairs that O bridges at over 140° are Cm–O–Cm at 4.49 Å (159°).", "This is the lowest state found from 11 collinear starts. The list's distances and energies, per Cm, are from rougher runs with fewer k-points, on the structure to which parallel spins first relaxed. With the two compared states relaxed and with the full k-points, the best other state (spins opposed in none of the pairs at 3.52 Å, all at 4.47 Å and none at 6.36 Å) lies 7.0 meV per Cm higher. The gap depends on the magnetic order: on the k-points of the final runs in r²SCAN, an order with opposed spins at +7.0 meV per Cm has a gap of about 0.4 eV, where the given order has none. The list leaves out further states, from +42 up.", "Parallel spins gain 19.1 meV per Cm by a distortion that changes the crystal's symmetry, to which an opposed order led. Much of that gain may come from another filling of the f orbitals, and not from the atoms' moves.", "A distortion to a lower symmetry strains the crystal by up to 1.3% and shifts atoms by up to 0.08 Å, which is averaged out in the structure that is given. Before that averaging, Cm has 6 O (2 at 2.16, 2 at 2.28 and 2 at 2.34 Å).", "Another order, which lay 1.6 meV per Cm above parallel spins in the rougher runs, has no final run on this state's structure. So their lead may be smaller.", "It is a half-metal, with its gap in the minority spin. r²SCAN puts the filled 5f levels of curium too high and the empty ones too low, which can close a gap, and then makes its magnetic order and spin polarisation unreliable. Such salts are usually insulators, so the real crystal may well have a gap."]}}